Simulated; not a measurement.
{"formula": "La3CTe", "space_group": "P2_1/m", "property": "magnetic ground state among collinear orders", "method": {"name": "r²SCAN+rVV10", "program": "dft", "known_error": "On metals with no moment on V to Ni or in an f shell in our tests, it told rightly whether a magnet has a net moment or is an antiferromagnet in 4 of 7, gave moments to 7 of 18 that have no magnetic order, and made weak magnets' moments several times too large. Its competing phases and elements may have used any of our builds. Put on one zero, their energies agreed within 0.13 meV per atom in nine of ten, but about one magnetic run in fifty ended in another state."}, "notes": ["The moments are spins alone, and a site's is that within a sphere whose radius is about 0.4 of its atom's shortest bond.", "A label such as La1 counts that element's sites, in the structure's order.", "The values with spin–orbit coupling rest on a further run, with no atom moved and the spins started along c. All the others leave it out.", "r²SCAN+rVV10 can give a metal moments that are too large, or that the real one lacks, and can choose the wrong order."], "caution": "Some of these results are doubtful; see the notes after them.", "structure": {"cell": {"a": 8.83, "b": 4.044, "c": 8.76, "beta": 107.18}, "sites": [["La", "2e", 0.0536, 0.25, 0.3533], ["La", "2e", 0.2305, 0.25, 0.9644], ["La", "2e", 0.6356, 0.25, 0.3283], ["C", "2e", 0.1673, 0.25, 0.6663], ["Te", "2e", 0.675, 0.25, 0.7113]], "relaxed_in": "r²SCAN+rVV10", "starting_structure": "a calculated one from the Alexandria database"}, "values": {"magnetic_order": "ferromagnetic", "kind_of_order_is_decided_in_this_method": false, "net_moment_μB_per_formula_unit": 0.81, "magnetisation_T": 0.063, "site_moments_μB": {"La1": 0.06, "La2": 0.09, "La3": 0.06, "C": -0.04}, "spin_polarisation_at_fermi_level_percent": -29, "with_spin_orbit": {"net_spin_moment_μB_per_formula_unit": 0.83}, "without_it_on_the_same_k_points": {"net_spin_moment_μB_per_formula_unit": 0.83}, "list_of_orders": [{"order": "parallel spins", "energy_meV_per_magnetic_atom": 0}, {"order": "no moments", "energy_meV_per_magnetic_atom": 28}]}, "ground_state": {"method": "r²SCAN+rVV10", "program": "dft", "energy_above_hull_meV_per_atom": 51}, "notes_on_the_results": {"notes": ["By their coarse meshes of k-points, the list's energies can be several meV off.", "The polarisation is averaged over about 0.1 eV, and is negative since it favours the minority spin.", "The magnetic order is undecided, since a rougher run with opposed spins, which are slight within the atomic spheres, ended near or below parallel spins and wasn't followed up. The values are for the lowest of the other states. The pairs that Te bridges at over 140° are La–Te–La at 6.29 Å (142°) and 6.59 Å (165°).", "No state is clearly lower than this one, of those found from eight collinear starts. The list's distances and energies, per La, are from rougher runs with fewer k-points, on the structure relaxed from parallel spins. With the two compared states relaxed and with the full k-points, the best other state lies 23 meV per La higher. Most of the moment lies outside the spheres of the atoms that count as magnetic, so these energies aren't couplings between those atoms' spins. One rougher run, whose opposed spins are slight within the atomic spheres, ended 1.4 meV per La above parallel spins, and isn't counted among the other states. So parallel spins may lead by less or not at all."]}}